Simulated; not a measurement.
{"formula": "FeV2(PO4)3", "space_group": "P-1", "property": "relaxed structure and formation energy", "method": {"name": "r²SCAN+U (U = 2.5 eV on Fe and 1 eV on V)", "program": "dft", "known_error": "On oxides and halides with a U in our tests, it missed measured formation enthalpies by 0.03 eV per atom and volumes by 1% on average. Its competing phases and elements may have used any of our builds. Put on one zero, their energies agreed within 0.13 meV per atom in nine of ten, but about one magnetic run in fifty ended in another state."}, "notes": ["A learned potential took the relaxation's first steps, and DFT finished it. No distortion of lower symmetry was looked for, except any that an order of spins or orbitals brings, so the crystal may be unstable against one.", "The hull is built from a list of measured and predicted phases of these elements, in the same method. Most of those were relaxed by a learned potential and then loosely by DFT, which in a few left the potential's cell as it was.", "The energies of the metals with a U, and of O₂, F₂ and Cl₂, each have a shift that is fitted to measured formation enthalpies.", "A label such as Fe1 counts that element's sites, in the structure's order.", "The formation energy is relative to Fe's fitted energy, V's fitted energy, black P (measured enthalpies usually start from red P or else from white P, which lies higher) and O₂'s fitted energy.", "In our tests on oxides, the gap in r²SCAN with a U missed measured ones by 0.5 eV on average, and was about as often too wide as too narrow.", "r²SCAN+U can choose the wrong magnetic order, or give one to a crystal that really has none.", "With a U, an order of the d orbitals can distort a crystal far more than it really does."], "caution": "Some of these results are doubtful; see the notes after them.", "values": {"formation_energy_eV_per_atom": -2.427, "energy_above_hull_meV_per_atom": 21, "band_gap_eV": 0.24, "gap_is_direct": true, "least_direct_gap_eV": 0.24, "density_g_per_cm3": 3.39, "volume_Å3_per_atom": 12.03, "magnetic_order": "ferromagnetic", "kind_of_order_is_decided_in_this_method": true, "net_moment_μB_per_formula_unit": 7.0, "dimensions_of_bonding": 3, "is_polar": false, "nearest_neighbours_Å": {"P–O": 1.5, "V–O": 1.84, "Fe–O": 2.12}, "neighbours": {"Fe1": "6 O (2 at 2.12 and 4 at 2.18 Å)", "Fe2": "6 O (2 at 2.16, 2 at 2.20 and 2 at 2.24 Å)", "V1": "6 O at 1.93 to 2.08 Å [VO₆ octahedron, angles 80 to 97°]", "V2": "6 O at 1.84 to 2.01 Å [VO₆ octahedron, angles 80 to 98°]", "P1, P2 and P3": "4 O at 1.50 to 1.56 Å", "O1, O4, O5, O8, O9 and O12": "1 P at 1.50 to 1.55 Å and 1 V at 1.84 to 1.97 Å (P–O–V 151 to 157°)", "O2, O3, O6, O7, O10 and O11": "1 P at 1.54 to 1.56 Å, 1 V at 1.97 to 2.08 Å and 1 Fe at 2.12 to 2.24 Å"}, "shortest_distances_of_other_pairs_Å": {"Fe–V": 2.9}, "lowest_mixture_of_other_formulas": [{"formula": "VPO4", "space_group": "Cmcm", "share_of_atoms": 0.667, "formation_energy_eV_per_atom": -2.574, "structure_is_from": "the Materials Project"}, {"formula": "FePO4", "space_group": "P-1", "share_of_atoms": 0.333, "formation_energy_eV_per_atom": -2.197, "structure_is_from": "the Materials Project"}], "energy_above_that_mixture_meV_per_atom": 21}, "structure": {"cell": {"a": 8.398, "b": 8.428, "c": 8.514, "alpha": 60.48, "beta": 60.77, "gamma": 60.94}, "sites": [["Fe", "1a", 0, 0, 0], ["Fe", "1h", 0.5, 0.5, 0.5], ["V", "2i", 0.1429, 0.14, 0.1394], ["V", "2i", 0.3549, 0.357, 0.3569], ["P", "2i", 0.0419, 0.7497, 0.4584], ["P", "2i", 0.2514, 0.5402, 0.9574], ["P", "2i", 0.4588, 0.042, 0.7478], ["O", "2i", 0.0038, 0.8061, 0.6179], ["O", "2i", 0.0506, 0.9128, 0.2639], ["O", "2i", 0.0915, 0.7367, 0.9448], ["O", "2i", 0.1185, 0.3201, 0.5008], ["O", "2i", 0.1913, 0.3827, 0.9871], ["O", "2i", 0.2404, 0.5882, 0.4337], ["O", "2i", 0.2613, 0.0512, 0.9057], ["O", "2i", 0.3176, 0.493, 0.1189], ["O", "2i", 0.3856, 0.9926, 0.1869], ["O", "2i", 0.4173, 0.5608, 0.7627], ["O", "2i", 0.4416, 0.2409, 0.5843], ["O", "2i", 0.4938, 0.1172, 0.3223]], "relaxed_in": "r²SCAN+U (U = 2.5 eV on Fe and 1 eV on V)", "before_relaxation": {"source": "a calculated one from the Materials Project", "space_group": "R-3c", "cell": {"a": 8.65, "c": 20.823}, "sites": [["Fe", "6b", 0, 0, 0], ["V", "12c", 0, 0, 0.1427], ["P", "18e", 0.2916, 0, 0.25], ["O", "36f", 0.0019, 0.1943, 0.1889], ["O", "36f", 0.0197, 0.1849, 0.9222]]}}, "notes_on_the_results": {"notes": ["The crystal's relaxation began in space group R-3c with 36 atoms in the primitive cell, and didn't keep that symmetry.", "Through its 6 O, each Fe shares faces with 2 V, and corners with 6 P. Through its 6 O, each V shares a face with 1 Fe, and corners with 6 P. Through its 4 O, each P shares corners with 2 Fe and 4 V.", "The FePO₄ in the mixture lies 17 meV per atom below a measured form, which is in space group P3_121 (COD 1518115).", "No other structure of this formula was found to lie lower.", "Occupations of the d shells' natural orbitals, out of 1 for each spin, with U = 2.5 eV on Fe and 1 eV on V: Fe1, majority 1.00 × 3, 0.99 × 2 and minority 0.98, 0.09, 0.07, 0.02 × 2; Fe2, majority 1.00 × 2, 0.99 × 3 and minority 0.98, 0.09, 0.07, 0.02 × 2; V1, majority 0.99, 0.94, 0.24, 0.20, 0.14 and minority 0.21, 0.19, 0.10, 0.08, 0.07; V2, majority 0.99, 0.31 × 2, 0.26, 0.24 and minority 0.27, 0.26, 0.17 × 2, 0.10.", "The electrons with a U may settle in several states, and this is the lowest that a search found in this cell. The orbitals with a U have less symmetry than the starting structure, and the atoms were free to follow.", "The band gap is direct, at the zone-boundary point k = (0.5, 0, 0.5). Both edges of the gap belong to the majority spin. The valence bands are as high at a point near k = (0.46, 0.14, 0.55), to within 0.01 eV. Here k is in the reciprocal axes of the conventional cell."]}, "run_times": {"relaxation_and_ground_state": ["The learned potential PET-OMat, first guess at the structure, which DFT may not use (36 atoms): 10 s on 4 vCPUs (AMD EPYC).", "r²SCAN+U single point, 3 runs (36 atoms, 3×3×3 k-mesh, spin-polarised): 67 s to 4.5 min each on 4 vCPUs (AMD EPYC), summing to 9.8 min.", "r²SCAN+U single point (72 atoms, 24 k-points, spin-polarised, light settings): 8.8 min on 32 vCPUs (AMD EPYC).", "r²SCAN+U single point (72 atoms, 24 k-points, spin-polarised, light settings): 9.5 min on 16 vCPUs (AMD EPYC).", "r²SCAN+U search for the lowest filling of the orbitals, 3 runs (36 atoms, spin-polarised, light settings): from 5.8 min (8 k-points) to 36 min (9 k-points) on 4 vCPUs (AMD EPYC), summing to 55 min.", "r²SCAN+U single point (36 atoms, 3×3×3 k-mesh, spin-polarised): 2.1 min on 4 vCPUs (AMD EPYC).", "r²SCAN+U single point, 47 runs: from 16 s (36 atoms, 48 k-points, light settings) to 34 min (144 atoms, 40 k-points, spin-polarised) on 16 vCPUs (AMD EPYC), summing to 88 min.", "r²SCAN+U relaxation, 14 runs (spin-polarised): from 2.1 min (36 atoms, 5×5×5 k-mesh, 2 steps) to 23 min (36 atoms, 5×5×5 k-mesh, 30 steps) on 16 vCPUs (AMD EPYC), summing to 1.9 h.", "r²SCAN+U single point, with its SCF unconverged (72 atoms, 24 k-points, spin-polarised, light settings): 6.5 min on 16 vCPUs (AMD EPYC).", "r²SCAN+U single point with band energies, 2 runs (36 atoms, 160 k-points, spin-polarised): 2.5 min (bands at 229 k-points) and 2.9 min (bands at 54 k-points) on 16 vCPUs.", "Together these used 68 vCPU-hours."]}}